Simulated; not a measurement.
{"formula": "FeNi5Pt2", "space_group": "Pbam", "property": "a calculation that gave no result", "of": {"calculation": "magnetocrystalline anisotropy", "settings": {"functional": "r2SCAN", "self-consistent": false}}, "method": {"name": "magnetocrystalline anisotropy, for the crystal as relaxed in r²SCAN", "program": "dft"}, "notes": ["The remaining notes are on the crystal's structure and ground state.", "r²SCAN puts the magnetic metals Cr, Fe and Co too low in energy beside many of their compounds, so one that has been made can seem unstable, most of all where that element is among its competing phases.", "r²SCAN can give a metal moments that are too large, or that the real one lacks, and can choose the wrong order."], "structure": {"cell": {"a": 5.144, "b": 10.32, "c": 3.635}, "sites": [["Fe", "2a", 0, 0, 0], ["Ni", "2c", 0, 0.5, 0], ["Ni", "4g", 0.0042, 0.2467, 0], ["Ni", "4h", 0.2476, 0.6254, 0.5], ["Pt", "4h", 0.2499, 0.874, 0.5]], "relaxed_in": "r²SCAN", "starting_structure": "a calculated one from the Alexandria database"}, "ground_state": {"method": "r²SCAN", "program": "dft", "energy_above_hull_meV_per_atom": 2, "magnetic_order": "ferromagnetic"}, "notes_on_the_results": {"notes": ["The anisotropy is not settled, since the spins' response to spin–orbit coupling comes out unstable. An unstable response may be the method's fault, or the calculated collinear order may be no minimum."]}, "run_times": {"this_calculation": ["r²SCAN single point with force-theorem magnetic anisotropy, stopped by an error, 3 runs (16 atoms, 216 k-points, spin-polarised): 68 s to 5.3 min each on 16 vCPUs, summing to 8.0 min."]}}